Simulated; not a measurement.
{"formula": "FeTi6N4", "space_group": "Cmcm", "property": "electric field gradients and quadrupole couplings", "method": {"name": "r²SCAN", "program": "dft", "known_error": "In our tests on 74 crystals, 83 quadrupole couplings of various elements lay typically 10% from the measured ones, and within 25% four times in five, though small ones can be far off."}, "notes": ["The gradients are for atoms at rest. Vzz is the tensor's principal value of largest size. A coupling is the size of eQVzz/h, for the isotope's tabulated quadrupole moment Q (Stone, IAEA, INDC(NDS)-0833, 2021). A site's number counts its element's sites in the structure's order."], "caution": "Some of these results are doubtful; see the notes after them.", "structure": {"cell": {"a": 2.988, "b": 10.12, "c": 15.78}, "sites": [["Fe", "4c", 0, 0.1636, 0.25], ["Ti", "4a", 0, 0, 0], ["Ti", "4c", 0, 0.8442, 0.25], ["Ti", "8f", 0, 0.2758, 0.0814], ["Ti", "8f", 0, 0.4564, 0.6541], ["N", "8f", 0, 0.0924, 0.621], ["N", "8f", 0, 0.3618, 0.5395]], "relaxed_in": "r²SCAN", "starting_structure": "a calculated one from the Alexandria database"}, "values": {"sites": {"Fe": {"Vzz_1e21_V_per_m2": 5.4, "asymmetry": 0.83}, "Ti1": {"Vzz_1e21_V_per_m2": -1.78, "asymmetry": 0.27, "isotope": "49Ti", "quadrupole_coupling_size_MHz": 10.6, "highest_NQR_line_MHz": 2.26}, "Ti2": {"Vzz_1e21_V_per_m2": 1.55, "asymmetry": 0.8, "isotope": "49Ti", "quadrupole_coupling_size_MHz": 9.27, "highest_NQR_line_MHz": 1.85}, "Ti3": {"Vzz_1e21_V_per_m2": -0.7, "asymmetry": 0.04, "isotope": "49Ti", "quadrupole_coupling_size_MHz": 4.17, "highest_NQR_line_MHz": 0.893}, "Ti4": {"Vzz_1e21_V_per_m2": -1.56, "asymmetry": 0.93, "isotope": "49Ti", "quadrupole_coupling_size_MHz": 9.29, "highest_NQR_line_MHz": 1.81}, "N1": {"Vzz_1e21_V_per_m2": -0.23, "asymmetry": 0.54, "Vzz_axis": "at 48° to its shortest bond (to Ti)", "isotope": "14N", "quadrupole_coupling_size_MHz": 0.116, "highest_NQR_line_MHz": 0.103}, "N2": {"Vzz_1e21_V_per_m2": -0.31, "asymmetry": 0.4, "Vzz_axis": "towards a neighbouring Ti", "isotope": "14N", "quadrupole_coupling_size_MHz": 0.155, "highest_NQR_line_MHz": 0.132}}}, "ground_state": {"method": "r²SCAN", "program": "dft", "energy_above_hull_meV_per_atom": 43, "magnetic_order": "none"}, "notes_on_the_results": {"notes": ["By Löwdin's projections, N1's p orbital along the axis of Vzz holds 1.43 electrons, and the two across it 1.43 each on average; N2's p orbital along the axis of Vzz holds 1.43 electrons, and the two across it 1.43 each on average. These counts move charge from anions to cations, so they compare only between sites with like neighbours, and to about 0.03 electron. In our tests an imbalance of under 0.2 electron followed the gradient poorly.", "At Fe, Ti1, Ti2, Ti3 and Ti4, a coarser mesh of k-points may change the gradient by up to a quarter, or by 0.04 × 10²¹ V/m² where it is small.", "Where the asymmetry is near 1, Vzz's sign and axis say little."]}, "run_times": {"this_property": ["r²SCAN single point with electric field gradients, 2 runs (22 atoms): 23 s (480 k-points) and 41 s (768 k-points) on 16 vCPUs (AMD EPYC).", "r²SCAN single point (22 atoms, 480 k-points): 41 s on 16 vCPUs (AMD EPYC).", "Together these used 28 vCPU-minutes."]}}